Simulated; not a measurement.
{"formula": "Gd3WB7", "space_group": "Cmcm", "property": "relaxed structure and formation energy", "method": {"name": "r²SCAN", "program": "dft", "known_error": "On alloys and other crystals with few anions or none in our tests, it missed measured formation enthalpies by 0.05 eV per atom and volumes by 1.5% on average. Its competing phases and elements may have used one too. Put on one zero, their energies agreed within 0.13 meV per atom in nine of ten, but about one magnetic run in fifty ended in another state."}, "notes": ["A learned potential took the relaxation's first steps, and DFT finished it. No distortion of lower symmetry was looked for, except any that an order of spins or orbitals brings, so the crystal may be unstable against one.", "The values with spin–orbit coupling rest on a further run, with no atom moved and the spins started along c. All the others leave it out.", "The hull is built from a list of measured and predicted phases of these elements, in the same method. Most of those were relaxed by a learned potential and then loosely by DFT, which in a few left the potential's cell as it was.", "In our tests the cohesive energies of 22 transition metals missed by 0.4 eV per atom on average, and a compound carries its elements' errors in proportion.", "The states at the Fermi level are averaged over about 0.1 eV.", "A label such as Gd1 counts that element's sites, in the structure's order.", "Our list of phases has no other structure of this formula, so none was compared.", "r²SCAN can choose the wrong magnetic order in a metal."], "structure": {"cell": {"a": 3.479, "b": 16.181, "c": 9.542}, "sites": [["Gd", "4c", 0, 0.2453, 0.25], ["Gd", "8f", 0, 0.1063, 0.5625], ["W", "4c", 0, 0.0551, 0.25], ["B", "4c", 0, 0.4603, 0.25], ["B", "8f", 0, 0.273, 0.532], ["B", "8f", 0, 0.3648, 0.6469], ["B", "8f", 0, 0.4785, 0.5929]], "relaxed_in": "r²SCAN", "before_relaxation": {"source": "a calculated one from the Materials Project", "space_group": "Cmcm", "cell": {"a": 3.49, "b": 16.141, "c": 9.521}, "sites": [["Gd", "4c", 0, 0.2436, 0.25], ["Gd", "8f", 0, 0.1067, 0.5614], ["W", "4c", 0, 0.0538, 0.25], ["B", "4c", 0, 0.4583, 0.25], ["B", "8f", 0, 0.2729, 0.5322], ["B", "8f", 0, 0.3656, 0.6474], ["B", "8f", 0, 0.4795, 0.5921]]}}, "values": {"formation_energy_eV_per_atom": -0.562, "energy_above_hull_meV_per_atom": 10, "cohesive_energy_eV_per_atom": 6.32, "band_gap_eV": 0.0, "states_at_fermi_level_per_eV_per_atom": 0.17, "unenhanced_sommerfeld_coefficient_mJ_per_K2_per_mol_of_atoms": 0.41, "density_g_per_cm3": 9.04, "volume_Å3_per_atom": 12.21, "magnetic_order": "antiferromagnetic", "kind_of_order_is_decided_in_this_method": true, "net_moment_μB_per_formula_unit": 0.0, "formation_energy_with_spin_orbit_eV_per_atom": -0.559, "band_gap_with_spin_orbit_eV": 0.0, "states_at_fermi_level_with_spin_orbit_per_eV_per_atom": 0.18, "dimensions_of_bonding": 3, "is_polar": false, "nearest_neighbours_Å": {"B–B": 1.8, "W–B": 2.32, "Gd–B": 2.67}, "neighbours": {"Gd1": "11 B (4 at 2.68, 6 at 2.73 and 1 at 3.48 Å), 1 W at 3.08 Å and 8 Gd (4 at 3.46, 2 at 3.48 and 2 at 3.73 Å)", "Gd2": "11 B at 2.67 to 2.77 Å, 2 W at 3.10 and 3.17 Å and 7 Gd at 3.46 to 3.73 Å", "W": "10 B (2 at 2.32, 4 at 2.36 and 4 at 2.38 Å), 5 Gd (1 at 3.08, 2 at 3.10 and 2 at 3.17 Å) and 2 W at 3.48 Å", "B1": "2 B at 1.80 Å (113° apart), 2 W at 2.32 Å and 5 Gd (4 at 2.72 and 1 at 3.48 Å)", "B2": "3 B (1 at 1.85 and 2 at 1.99 Å) and 6 Gd (1 at 2.71, 3 at 2.73 and 2 at 2.77 Å)", "B3": "3 B (1 at 1.85, 1 at 1.91 and 1 at 1.97 Å), 2 W at 2.38 Å and 4 Gd (2 at 2.68 and 2 at 2.69 Å)", "B4": "3 B (1 at 1.80, 1 at 1.90 and 1 at 1.91 Å), 2 W at 2.36 Å and 4 Gd (2 at 2.67 and 2 at 2.72 Å)"}, "lowest_mixture_of_other_formulas": [{"formula": "Gd2B5", "space_group": "P2_1/c", "share_of_atoms": 0.509, "formation_energy_eV_per_atom": -0.624, "structure_is_from": "the Materials Project"}, {"formula": "GdWB3", "space_group": "P2_1/m", "share_of_atoms": 0.455, "formation_energy_eV_per_atom": -0.559, "structure_is_from": "OQMD"}, {"formula": "Gd", "share_of_atoms": 0.036}], "energy_above_that_mixture_meV_per_atom": 10}, "notes_on_the_results": {"notes": ["The formation energy is relative to ferromagnetic hcp Gd, bcc W and α-rhombohedral B.", "The relaxed crystal is itself among the listed phases, one from the Materials Project, and the Materials Project or the COD lists a sample in its space group."]}, "run_times": {"relaxation_and_ground_state": ["The learned potential PET-OMat, first guess at the structure, which DFT may not use (22 atoms): 8 s on 4 vCPUs (AMD EPYC).", "r²SCAN single point (22 atoms, 40 k-points, spin-polarised): 29 s on 4 vCPUs (AMD EPYC).", "r²SCAN single point, 25 runs (spin-polarised): from 14 s (22 atoms, 192 k-points, light settings) to 62 s (44 atoms, 96 k-points, light settings) on 16 vCPUs (AMD EPYC), summing to 15 min.", "r²SCAN relaxation, 2 runs (spin-polarised): 47 s (22 atoms, 192 k-points, 8 steps) and 70 s (44 atoms, 84 k-points, 5 steps) on 16 vCPUs (AMD EPYC).", "r²SCAN single point with band energies (44 atoms, 216 k-points, bands at 114 k-points, spin-polarised): 2.4 min on 16 vCPUs (AMD EPYC).", "r²SCAN single point with density of states (44 atoms, 42 k-points, 336-point k-mesh for the density of states, spin-polarised): 71 s on 16 vCPUs (AMD EPYC).", "r²SCAN+SOC single point with density of states (44 atoms, 42 k-points, 336-point k-mesh for the density of states): 42 min on 16 vCPUs (AMD EPYC).", "Together these used 17 vCPU-hours."]}}